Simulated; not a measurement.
{"formula": "SnSbO4", "space_group": "Cmmm", "property": "electric field gradients and quadrupole couplings", "method": {"name": "r²SCAN", "program": "dft", "known_error": "In our tests on 74 crystals, 83 quadrupole couplings of various elements lay typically 10% from the measured ones, and within 25% four times in five, though small ones can be far off."}, "notes": ["The gradients are for atoms at rest. Vzz is the tensor's principal value of largest size. A coupling is the size of eQVzz/h, for the isotope's tabulated quadrupole moment Q (Stone, IAEA, INDC(NDS)-0833, 2021). A site's number counts its element's sites in the structure's order.", "Spin–orbit coupling is left out, which can move the gradients at and beside Sn and Sb. In our tests it moved some heavy elements' by next to nothing, and Bi's in Bi₂Se₃ by over half."], "caution": "Some of these results are doubtful; see the notes after them.", "values": {"sites": {"Sn": {"Vzz_1e21_V_per_m2": 6.69, "asymmetry": 0.64}, "Sb1": {"Vzz_1e21_V_per_m2": 7.18, "asymmetry": 0.56, "Vzz_axis": "along b (towards a neighbouring O)", "isotope": "121Sb", "quadrupole_coupling_size_MHz": 94.2, "highest_NQR_line_MHz": 26.8}, "Sb2": {"Vzz_1e21_V_per_m2": 9.44, "asymmetry": 0.85, "Vzz_axis": "along a", "isotope": "121Sb", "quadrupole_coupling_size_MHz": 124, "highest_NQR_line_MHz": 33.6}, "O1": {"Vzz_1e21_V_per_m2": -12.4, "asymmetry": 0.41, "isotope": "17O", "quadrupole_coupling_size_MHz": 7.68, "highest_NQR_line_MHz": 2.23}, "O2": {"Vzz_1e21_V_per_m2": -8.73, "asymmetry": 0.64, "isotope": "17O", "quadrupole_coupling_size_MHz": 5.41, "highest_NQR_line_MHz": 1.52}, "O3": {"Vzz_1e21_V_per_m2": -10.2, "asymmetry": 0.89, "isotope": "17O", "quadrupole_coupling_size_MHz": 6.33, "highest_NQR_line_MHz": 1.71}}}, "structure": {"cell": {"a": 6.772, "b": 6.862, "c": 6.591}, "sites": [["Sn", "4k", 0, 0, 0.2468], ["Sb", "2b", 0.5, 0, 0], ["Sb", "2c", 0.5, 0, 0.5], ["O", "4i", 0, 0.2002, 0], ["O", "4j", 0, 0.1817, 0.5], ["O", "8o", 0.3045, 0, 0.2235]], "relaxed_in": "r²SCAN", "starting_structure": "a calculated one from the Alexandria database"}, "ground_state": {"method": "r²SCAN", "program": "dft", "energy_above_hull_meV_per_atom": 118, "magnetic_order": "none"}, "notes_on_the_results": {"notes": ["By Löwdin's projections, Sb1's p orbital along the axis of Vzz holds 0.59 electrons, and the two across it 0.57 each on average; Sb2's p orbital along the axis of Vzz holds 0.50 electrons, and the two across it 0.55 each on average. These counts move charge from anions to cations, so they compare only between sites with like neighbours, and to about 0.03 electron. In our tests an imbalance of under 0.2 electron followed the gradient poorly.", "Where the asymmetry is near 1, Vzz's sign and axis say little.", "The remaining notes are on the crystal's structure and ground state.", "At its size, the gap in r²SCAN is typically 20 to 40% too narrow, by our tests, and can be under half the real one."]}, "run_times": {"this_property": ["r²SCAN single point with electric field gradients (12 atoms, 256 k-points): 16 s on 4 vCPUs (AMD EPYC).", "r²SCAN single point (12 atoms, 256 k-points): 21 s on 4 vCPUs (AMD EPYC).", "Together these used 2.5 vCPU-minutes."]}}